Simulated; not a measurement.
{"formula": "RbMnNpBr6", "space_group": "P-31c", "property": "effective masses", "method": {"name": "r²SCAN+U+rVV10 without spin–orbit coupling or phonons, as the bare bands' conductivity masses, averaged over each edge's carriers at 300 K", "program": "The DFT code and BoltzTraP2 26.3.1"}, "notes": ["A carrier's mass is the harmonic mean over directions.", "The distance to the next band is the least at one k-point, among the states within 0.1 eV of the edge.", "The masses are averaged over magnetic domains.", "The moments are held in their order, which a real crystal may have lost at 300 K. Another order, even of nearly the same energy, can halve or double a heavy mass.", "Values are capped at 50 mₑ. A heavier mass is only rough, and the interpolation's noise can make it far too light.", "These masses can depend strongly on the U, and with the same U two codes differed by a quarter in one of our tests. Real carriers in such a crystal may hop as small polarons, which are left out.", "In reality an actinide's 5f bands are much changed by spin–orbit coupling and by correlation, which are left out, so the figures for any edge that is made of them are only a rough guide.", "The remaining notes are on the crystal's structure and ground state.", "A partly filled 5f shell has several states in r²SCAN, and a calculation can end in one that is up to 0.1 eV per atom above the lowest, with another gap and another ranking of the magnetic orders.", "The ground state's moments on neptunium are the spins alone, without the orbital moments that spin–orbit coupling brings. The real moments on neptunium, and their order, may be quite different, or they may vanish.", "r²SCAN puts the filled 5f levels of neptunium too high and the empty ones too low, so the real gap may be much wider than r²SCAN's, as it was by 1.5 to 2 eV in our tests of three dioxides.", "r²SCAN+U+rVV10 can choose the wrong magnetic order, or give one to a crystal that really has none."], "caution": "Some of these results are doubtful; see the notes after them.", "values": {"electron_mass_mₑ": "over 50", "electron_masses_by_direction_mₑ": {"in the ab plane": "over 50", "along c": "over 50"}, "electron_density_of_states_mass_mₑ": 17, "effective_density_of_conduction_states_at_300_K_per_cm3": 1.8e+21, "distance_to_the_next_conduction_band_of_its_spin_eV": 0.0, "hole_mass_mₑ": "over 50", "hole_masses_by_direction_mₑ": {"in the ab plane": 42, "along c": "over 50"}, "hole_density_of_states_mass_mₑ": 15, "effective_density_of_valence_states_at_300_K_per_cm3": 1.4e+21, "distance_to_the_next_valence_band_of_its_spin_eV": 0.0}, "structure": {"cell": {"a": 7.275, "c": 14.316}, "sites": [["Rb", "2b", 0, 0, 0], ["Mn", "2c", "1/3", "2/3", 0.25], ["Np", "2d", "2/3", "1/3", 0.25], ["Br", "12i", 0.0201, 0.384, 0.1377]], "relaxed_in": "r²SCAN+U+rVV10 (U = 1.7 eV on Mn)", "starting_structure": "a calculated one from the Alexandria database"}, "ground_state": {"method": "r²SCAN+U+rVV10", "program": "dft", "energy_above_hull_meV_per_atom": 61, "magnetic_order": "antiferromagnetic"}, "notes_on_the_results": {"notes": ["Electrons: 81 mₑ in the ab plane and 1500 along c, with a harmonic mean of 120. Their density-of-states mass, with all bands and valleys, is 17.1 mₑ. At the edge's own wavevector, the next band of its spin lies 0.01 eV higher. Among the states within 0.1 eV of the edge, that vertical distance falls to zero.", "Holes: 41.8 mₑ in the ab plane and 1300 along c, with a harmonic mean of 62. Their density-of-states mass, with all bands and valleys, is 14.6 mₑ. At the edge's own wavevector, the next band of its spin lies 0.01 eV lower. Among the states within 0.1 eV of the edge, that vertical distance falls to zero.", "The gap of these bands, 1.92 eV, is well under HSE06's, 3.77, so their edges may be other states than the real ones, or have other shapes.", "The magnetic cell is twice as large as the crystal's primitive cell. That folds the bands, so the next band can be the same one, brought from another wavevector.", "The remaining notes are on the crystal's structure and ground state.", "In its magnetic order, a distortion strains the crystal by up to 1.0% and shifts atoms by up to 0.05 Å, which is averaged out in the structure that is given."], "on_the_method": {"known_error": "We have no test on magnets or on bands as narrow as its electrons' and holes', whose masses depend strongly on the functional and the U, and whose real carriers often hop as small polarons."}}, "run_times": {"this_property": ["r²SCAN+U+rVV10 single point with band energies, 6 runs (36 atoms, 36 k-points, spin-polarised): from 2.2 min (bands at 20 k-points) to 18 min (bands at 160 k-points) on 16 vCPUs, summing to 42 min.", "BoltzTraP2, band interpolation and Boltzmann transport (36 atoms, 28 bands, 20 irreducible k-points): 3 s on 4 vCPUs (Intel Xeon).", "Together these used 11 vCPU-hours."]}}